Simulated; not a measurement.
{"material": "amorphous In₇₆Si₁₃Sn₆W₅ oxide", "nominal_atomic_percent": {"In": 28.46, "O": 62.55, "Si": 4.87, "Sn": 2.25, "W": 1.87}, "how_its_cells_were_made": "The learned potential PET-MAD-S 1.6 cooled 6 melts of about 100 atoms (starting temperature 3100 to 3700 K) at 68 to 81 K/ps, with its pressure corrected to DFT's, to 45% of their starting temperature, and then to 300 K in a few ps. VASP, in r²SCAN+rVV10 without spin, then relaxed each glass's atoms and volume at 0 K. Springs kept the hot anions from pairing. So fast a quench leaves more disorder than a real glass has, and the composition may really crystallise or unmix.", "cell": "Number 1 of 6. One cell's values scatter about the glass's.", "atoms_in_the_cell": {"In": 28, "O": 62, "Si": 5, "Sn": 2, "W": 2}, "structure": {"method": "A learned potential's quench, last relaxed in r²SCAN+rVV10 by our DFT code.", "cubic_cell_side_angstrom": 11.019, "positions_angstrom": {"In": [[4.02, 8.86, 2.98], [8.11, 5.16, 9.42], [1.33, 0.58, 5.81], [9.85, 5.44, 0.94], [7.57, 4.56, 5.94], [10.81, 1.14, 2.66], [0.96, 5.95, 9.41], [1.62, 2.37, 9.23], [9.47, 10.1, 5.64], [4.56, 1.7, 3.83], [1.3, 8.96, 8.27], [4.19, 7.62, 10.26], [3.63, 2.77, 6.39], [1.45, 3.96, 4.45], [4.87, 3.08, 9.4], [4.85, 5.15, 3.35], [9.21, 8.16, 10.12], [7.73, 3.48, 2.73], [6.75, 7.63, 4.99], [9.92, 9.03, 2.44], [9.94, 0.05, 8.79], [9.31, 7.02, 7.1], [10.54, 3.47, 7.06], [6.67, 8.95, 8.07], [10.23, 6.28, 4.1], [2.34, 3.26, 1.23], [1.7, 9.69, 0.33], [7.88, 10.68, 0.27]], "O": [[6.07, 4.35, 1.69], [5.15, 9.31, 9.58], [1.0, 5.1, 0.56], [5.15, 6.6, 0.67], [9.44, 2.44, 1.73], [8.45, 6.37, 5.25], [0.19, 10.25, 7.0], [8.33, 2.65, 6.19], [2.28, 10.68, 9.56], [7.77, 5.98, 0.38], [6.03, 5.93, 6.38], [10.92, 9.47, 9.88], [8.66, 11.01, 2.44], [5.16, 7.19, 3.64], [7.53, 0.15, 5.09], [4.26, 4.37, 7.62], [5.16, 10.58, 3.59], [8.59, 8.83, 0.91], [5.9, 0.01, 7.66], [8.55, 0.38, 7.26], [1.0, 4.22, 8.42], [3.49, 1.71, 8.19], [4.85, 1.02, 10.35], [6.55, 4.31, 4.22], [3.69, 10.25, 1.12], [1.45, 2.69, 6.16], [3.18, 9.42, 7.37], [6.68, 2.49, 8.33], [4.07, 1.77, 1.76], [6.66, 1.72, 3.16], [3.67, 3.66, 4.44], [5.4, 8.68, 6.26], [10.13, 8.48, 4.39], [2.62, 8.06, 1.57], [5.06, 6.68, 8.68], [9.15, 1.11, 10.5], [8.14, 8.71, 6.5], [6.18, 4.52, 10.11], [1.29, 2.58, 2.88], [3.2, 5.0, 2.09], [7.33, 9.03, 3.5], [6.18, 10.99, 1.31], [3.26, 0.9, 5.28], [10.95, 1.74, 8.21], [10.04, 6.3, 10.07], [3.04, 8.85, 4.8], [0.5, 2.17, 0.11], [10.65, 0.52, 4.61], [10.61, 4.52, 5.29], [2.14, 7.68, 9.88], [5.68, 2.02, 5.81], [0.41, 10.37, 1.8], [3.53, 6.84, 6.55], [9.21, 4.94, 2.79], [1.31, 5.96, 3.86], [8.95, 4.88, 7.58], [10.79, 7.13, 1.94], [3.06, 3.36, 10.36], [0.23, 7.24, 7.73], [7.89, 7.22, 8.7], [9.37, 3.78, 10.53], [8.15, 9.88, 9.38]], "Si": [[3.79, 8.44, 6.16], [6.24, 5.43, 0.49], [9.89, 2.4, 0.14], [4.67, 0.52, 0.88], [4.7, 5.94, 7.32]], "Sn": [[1.72, 6.37, 1.97], [4.14, 10.85, 8.73]], "W": [[7.05, 1.44, 6.91], [7.02, 10.84, 3.4]]}}, "density": {"method": "The volume that VASP's r²SCAN+rVV10 gave after the learned potential's quench.", "known_error": "It was 4% from the measured density (root mean square) in 45 oxide glasses and dense films.", "g_per_cm3": 6.15}, "thermal_conductivity": {"method": "Calculated by the harmonic theory of Allen and Feldman, in r²SCAN+rVV10 without spin, by our plane-wave PAW DFT code. That relaxed the cell's atoms again at its volume, to 0.003 eV/Å, and found its force constants by perturbation theory, at 500 eV and Γ. They were interpolated to 4×4×4 wavevectors, with the long-ranged forces of the Born charges. A mode's diffusivity sums its couplings to the others by the heat flux, and we gave that sum's delta function a Gaussian's standard deviation of 1.1 meV, which is four spacings of the lower half of the modes. The modes have Bose–Einstein statistics, and the structure is frozen at every temperature. Anharmonicity, the long free paths of sound waves, any electrons' heat and a film's interfaces are left out.", "known_error": "It usually reads low, and it failed its check on films. For about 55 bulk oxide glasses at room temperature, it gave a median 0.8 of the measured value, and 0.65 to 1.1 for eight in ten. About a quarter of those were measured as diffusivities, which we multiplied by our own heat capacities. For 19 oxide and nitride films the median was 0.8 too, but that range was 0.5 to 1.6, and it predicted the changes between one laboratory's films no better than assuming none. In–Zn and In–Ga–Zn oxides read 0.45 to 0.75, and no oxide of Hf or Zr could be checked. Other temperatures are nearly unchecked, and the cold values can be much lower still, as Si₃N₄'s was at 100 K.", "at_300_k_w_per_m_k": 0.664, "along_x_y_and_z_at_300_k_w_per_m_k": [0.645, 0.691, 0.656], "by_temperature_w_per_m_k": {"100 K": 0.388, "150 K": 0.499, "200 K": 0.575, "250 K": 0.627, "300 K": 0.664, "400 K": 0.709, "500 K": 0.734, "600 K": 0.75}}, "dielectric_response": {"method": "Perturbation theory in r²SCAN+rVV10 by our DFT code, on a shifted 2×2×2 mesh, with the ions' part from the harmonic modes at Γ. One soft mode can dominate that part in a cell.", "known_error": "These weren't themselves checked against measurements. In 356 oxide cells both constants were a median 2% above those of a method in VASP, whose static constant erred by about 25% against measured oxides. That one was 1.6 to 1.8 times too high for five of nine films with much La or Zr, and only 0.4 to 0.6 of the four highest measured constants, those of Nb₂O₅, SrTa₂O₆, LaLuO₃ and a bismuth borate.", "electronic_dielectric_constant": 4.01, "static_dielectric_constant": 13.0, "mean_born_charges_e": {"In": 3.27, "O": -2.08, "Si": 3.3, "Sn": 3.89, "W": 6.49}}, "run_times": ["r²SCAN+rVV10 relaxation, perturbation theory with a field and Allen–Feldman sums in our DFT code (99 atoms): 612 s on 16 vCPUs (AMD EPYC)."]}